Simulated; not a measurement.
{"formula": "MgFeCo", "space_group": "Imma", "property": "relaxed structure and formation energy", "method": {"name": "r²SCAN", "program": "dft", "known_error": "On magnetic metals in our tests, it missed measured formation enthalpies by 0.08 eV per atom and volumes by 2% on average. Its competing phases and elements may have used any of our builds. Put on one zero, their energies agreed within 0.13 meV per atom in nine of ten, but about one magnetic run in fifty ended in another state."}, "notes": ["A learned potential took the relaxation's first steps, and DFT finished it. No distortion of lower symmetry was looked for, except any that an order of spins or orbitals brings, so the crystal may be unstable against one.", "The hull is built from a list of measured and predicted phases of these elements, in the same method. Most of those were relaxed by a learned potential and then loosely by DFT, which in a few left the potential's cell as it was.", "In our tests the cohesive energies of 22 transition metals missed by 0.4 eV per atom on average, and a compound carries its elements' errors in proportion.", "The states at the Fermi level are averaged over about 0.1 eV.", "The formation energy is relative to hcp Mg, ferromagnetic bcc Fe and ferromagnetic fcc Co (lower in r²SCAN than its usual form).", "Our list of phases has no other structure of this formula, so none was compared.", "r²SCAN puts the magnetic metals Cr, Fe and Co too low in energy beside many of their compounds, so one that has been made can seem unstable, most of all where that element is among its competing phases. In our tests, the formation energies of CoSb, Co₂P, Zr₂Co, HfCo₂, FeGe, FeSi and Cr₃Si lay about 0.1 to 0.2 eV per atom above measured ones, but those of Pt's alloys with Cr or Fe (CrPt₃, FePt, FePt₃ and Fe₃Pt) lay about as far below.", "r²SCAN can give a metal moments that are too large, or that the real one lacks, and can choose the wrong order."], "structure": {"cell": {"a": 4.975, "b": 4.897, "c": 6.846}, "sites": [["Mg", "4e", 0, 0.25, 0.6289], ["Fe", "4c", 0.25, 0.25, 0.25], ["Co", "4a", 0, 0, 0]], "relaxed_in": "r²SCAN", "before_relaxation": {"source": "a calculated one from the Alexandria database", "space_group": "Imma", "cell": {"a": 4.881, "b": 4.901, "c": 6.88}, "sites": [["Mg", "4e", 0, 0.25, 0.6269], ["Fe", "4c", 0.25, 0.25, 0.25], ["Co", "4a", 0, 0, 0]]}}, "values": {"formation_energy_eV_per_atom": 0.046, "energy_above_hull_meV_per_atom": 192, "cohesive_energy_eV_per_atom": 3.65, "band_gap_eV": 0.0, "states_at_fermi_level_per_eV_per_atom": 0.54, "unenhanced_sommerfeld_coefficient_mJ_per_K2_per_mol_of_atoms": 1.28, "density_g_per_cm3": 5.54, "volume_Å3_per_atom": 13.9, "magnetic_order": "ferromagnetic", "kind_of_order_is_decided_in_this_method": true, "net_moment_μB_per_formula_unit": 4.17, "dimensions_of_bonding": 3, "is_polar": false, "nearest_neighbours_Å": {"Fe–Co": 2.44, "Mg–Co": 2.82}, "neighbours": {"Mg": "6 Co (2 at 2.82 and 4 at 2.91 Å), 6 Fe (4 at 2.87 and 2 at 2.88 Å) and 4 Mg (2 at 2.99 and 2 at 3.02 Å)", "Fe": "4 Co at 2.44 Å, 2 Fe at 2.49 Å and 6 Mg (4 at 2.87 and 2 at 2.88 Å) [icosahedron]", "Co": "4 Fe at 2.44 Å, 2 Co at 2.45 Å and 6 Mg (2 at 2.82 and 4 at 2.91 Å) [icosahedron]"}, "lowest_mixture_of_other_formulas": [{"formula": "FeCo", "space_group": "Pm-3m", "share_of_atoms": 0.667, "formation_energy_eV_per_atom": -0.219, "structure_is_from": "the Materials Project"}, {"formula": "Mg", "share_of_atoms": 0.333}], "energy_above_that_mixture_meV_per_atom": 192}, "run_times": {"relaxation_and_ground_state": ["The learned potential PET-OMat, first guess at the structure, which DFT may not use (6 atoms): 9 s on 4 vCPUs (Intel Xeon).", "r²SCAN single point, 11 runs: from 5 s (6 atoms, 8×8×8 k-mesh, light settings) to 27 s (6 atoms, 8×8×8 k-mesh, spin-polarised, light settings) on 4 vCPUs, summing to 2.8 min.", "r²SCAN single point, 5 runs (12 atoms, spin-polarised): from 6 s (256 k-points, light settings) to 26 s (500 k-points) on 16 vCPUs, summing to 78 s.", "r²SCAN relaxation, 5 runs (spin-polarised): from 10 s (6 atoms, 10×10×10 k-mesh, 5 steps) to 1.9 min (12 atoms, 256 k-points, 9 steps) on 16 vCPUs, summing to 2.9 min.", "r²SCAN single point (6 atoms, 8×8×8 k-mesh, spin-polarised, light settings): 34 s on 16 vCPUs (AMD EPYC).", "r²SCAN single point with band energies (6 atoms, 10×10×10 k-mesh, bands at 433 k-points, spin-polarised): 10 s on 16 vCPUs (AMD EPYC).", "Together these used 90 vCPU-minutes."]}}